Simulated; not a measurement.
{"formula": "Y2VO5", "space_group": "C2/c", "property": "vacancy", "of": {"defect": "V vacancy", "charge": 0}, "method": {"name": "r²SCAN+U (U = 1 eV on V) supercell, relaxed in a fixed cell", "program": "dft"}, "notes": ["Only the neutral defect was calculated, though in a crystal with a gap a charged one may cost less.", "The remaining notes are on the crystal's structure and ground state.", "r²SCAN+U can choose the wrong magnetic order, or give one to a crystal that really has none.", "A U can give moments to a compound with one d electron that really has none, as it does the metal SrVO₃, and VO₂, whose ions really pair."], "caution": "The crystal's structure or ground state is in some doubt; see the notes after the results.", "structure": {"cell": {"a": 15.083, "b": 6.828, "c": 10.261, "beta": 121.76}, "sites": [["Y", "8f", 0.0326, 0.2396, 0.4558], ["Y", "8f", 0.1339, 0.1418, 0.8328], ["V", "8f", 0.1856, 0.4037, 0.3102], ["O", "8f", 0.0202, 0.1036, 0.903], ["O", "8f", 0.0781, 0.515, 0.1473], ["O", "8f", 0.1115, 0.191, 0.3084], ["O", "8f", 0.194, 0.1595, 0.6675], ["O", "8f", 0.2064, 0.4299, 0.9577]], "relaxed_in": "r²SCAN+U (U = 1 eV on V)", "starting_structure": "a calculated one from the Materials Project"}, "values": {"formation_energy_with_its_atom_put_in_its_element_eV": null, "element_as": null, "change_of_net_moment_muB": null}, "ground_state": {"method": "r²SCAN+U", "program": "dft", "energy_above_hull_meV_per_atom": 68, "magnetic_order": "ferromagnetic", "kind_of_order_is_decided_in_this_method": false}, "notes_on_the_results": {"notes": ["Its energy isn't settled. Of the 54 atoms over 5.2 Å away, it moves 2 by more than the 0.5 Å that is allowed. The largest such move is O's 0.61 Å, so the supercell may be too small for it, or the crystal unstable. With the atom put back, the supercell doesn't return to the crystal's state, but stays 0.52 eV above it. It changes how the orbitals are filled over 5.2 Å away, so the supercell has left the crystal's state. In a supercell of 96 atoms that repeats every 10.3 Å, the calculation gave 4.73 eV for the vacancy, against V's fitted energy. Relaxed again without the vacancy, the supercell stays 0.52 eV above the undistorted crystal, so the vacancy is set against the undistorted one, with only 0.05 eV taken off for that. The cell's net moment changed by −5.00 μB. A lone vacancy's energy in this crystal may be very different, so nothing here counts as a value. A learned potential (PET-OMat) gave DFT its first guess. Three further starting structures for DFT had a new bond or two between the vacancy's anions. Those gave no clearly lower form.", "The remaining notes are on the crystal's structure and ground state.", "The magnetic order is undecided, since the lowest states are too close to rank with confidence.", "The gap depends on the order: in r²SCAN+U and on the same k-points, another state, with opposed spins and no net moment, has a gap that is 0.10 eV wider."]}, "run_times": {"this_property": ["The learned potential PET-OMat, relaxations of a supercell with a vacancy (95 atoms, 1 defect position): 2.5 min on 16 vCPUs (AMD EPYC).", "r²SCAN+U relaxation in a fixed cell, 16 runs (6 k-points, spin-polarised): from 2.8 min (95 atoms, 8 steps) to 21 min (95 atoms, 34 steps) on 16 vCPUs, summing to 2.2 h.", "r²SCAN+U single point, 2 runs (32 atoms, spin-polarised): 20 s (18 k-points) and 45 s (36 k-points) on 4 vCPUs (Intel Xeon 6975P-C).", "r²SCAN+U single point, 2 runs (12 k-points, spin-polarised): 2.1 min (95 atoms) and 3.3 min (96 atoms) on 16 vCPUs (AMD EPYC).", "r²SCAN+U single point (95 atoms, 12 k-points, spin-polarised): 6 s on one H100 GPU.", "Together these used 38 vCPU-hours and 6 s of an H100.", "Its runs, timed or not, include those on the perfect crystal, but not any shared ones behind its element's energy."]}}